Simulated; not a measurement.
{"formula": "Sr10Cu5W2Mo3O30", "space_group": "P-1", "property": "magnetic ground state among collinear orders", "method": {"name": "r²SCAN", "program": "dft", "known_error": "On insulators without a U in our tests, it told rightly whether a magnet has a net moment or is an antiferromagnet in 124 of 135, missed measured ordered moments by 0.4 μB on average, and gave an order to 9 of 22 that really have none. Its competing phases and elements may have used any of our builds. Put on one zero, their energies agreed within 0.13 meV per atom in nine of ten, but about one magnetic run in fifty ended in another state."}, "notes": ["The moments are spins alone, and a site's is that within a sphere whose radius is about 0.4 of its atom's shortest bond.", "A label such as Cu1 counts that element's sites, in the structure's order.", "The values with spin–orbit coupling rest on a further run, with no atom moved and the spins started along c. All the others leave it out."], "caution": "Some of these results are doubtful; see the notes after them.", "structure": {"cell": {"a": 5.383, "b": 5.716, "c": 22.931, "alpha": 88.52, "beta": 83.25, "gamma": 61.91}, "sites": [["Sr", "2i", 0.05, 0.0512, 0.8493], ["Sr", "2i", 0.1501, 0.1502, 0.5499], ["Sr", "2i", 0.2502, 0.2486, 0.2508], ["Sr", "2i", 0.3496, 0.3504, 0.9499], ["Sr", "2i", 0.4496, 0.4507, 0.6498], ["Cu", "1a", 0, 0, 0], ["Cu", "2i", 0.2002, 0.1995, 0.4002], ["Cu", "2i", 0.3998, 0.4011, 0.7995], ["W", "2i", 0.3003, 0.2992, 0.1002], ["Mo", "1h", 0.5, 0.5, 0.5], ["Mo", "2i", 0.0996, 0.101, 0.6997], ["O", "2i", 0.0164, 0.9239, 0.6411], ["O", "2i", 0.0359, 0.5847, 0.3453], ["O", "2i", 0.0743, 0.5798, 0.8597], ["O", "2i", 0.1263, 0.6202, 0.5402], ["O", "2i", 0.1667, 0.6144, 0.0553], ["O", "2i", 0.1837, 0.2775, 0.7581], ["O", "2i", 0.2168, 0.1244, 0.0412], ["O", "2i", 0.235, 0.7866, 0.7447], ["O", "2i", 0.2739, 0.7787, 0.2601], ["O", "2i", 0.3252, 0.8218, 0.9397], ["O", "2i", 0.3644, 0.8143, 0.455], ["O", "2i", 0.383, 0.4746, 0.1593], ["O", "2i", 0.4167, 0.3229, 0.4415], ["O", "2i", 0.4341, 0.984, 0.1452], ["O", "2i", 0.4734, 0.9807, 0.6594]], "relaxed_in": "r²SCAN", "starting_structure": "a calculated one from the Alexandria database"}, "values": {"magnetic_order": "antiferromagnetic", "kind_of_order_is_decided_in_this_method": true, "net_moment_μB_per_formula_unit": 0.0, "site_moments_μB": {"Cu1": [0.68, -0.68], "Cu2": [0.66, -0.66], "Cu3": [0.67, -0.67], "O1": [0.06, -0.06], "O3": [0.05, -0.05], "O4": [0.05, -0.05], "O6": [0.06, -0.06], "O7": [0.06, -0.06], "O9": [0.05, -0.05], "O10": [0.05, -0.05], "O12": [0.06, -0.06], "O13": [0.06, -0.06], "O15": [0.05, -0.05]}, "with_spin_orbit": {"sizes_of_spin_moments_μB": {"Cu": 0.67}}, "without_it_on_the_same_k_points": {"sizes_of_spin_moments_μB": {"Cu": 0.67}}, "list_of_orders": [{"order": "the ground state's order (spins opposed in 2/3 of the Cu2–Cu2 pairs at 5.39 Å, none of the Cu2–Cu3 pairs at 5.39 Å and half at 5.71 Å)", "energy_meV_per_magnetic_atom": -31}, {"order": "spins opposed in 1/3 of the Cu2–Cu2 pairs at 5.39 Å, all of the Cu2–Cu3 pairs at 5.39 Å and none at 5.71 Å", "energy_meV_per_magnetic_atom": -31}, {"order": "spins opposed in 1/3 of the Cu2–Cu2 pairs at 5.39 Å, all of the Cu2–Cu3 pairs at 5.39 Å and all at 5.71 Å", "energy_meV_per_magnetic_atom": -31}, {"order": "spins opposed in all of the Cu2–Cu2 pairs at 5.39 Å, none of the Cu2–Cu3 pairs at 5.39 Å and half at 5.71 Å", "energy_meV_per_magnetic_atom": -27}, {"order": "parallel spins", "energy_meV_per_magnetic_atom": 0}]}, "ground_state": {"method": "r²SCAN", "program": "dft", "energy_above_hull_meV_per_atom": 36}, "notes_on_the_results": {"notes": ["By their coarse meshes of k-points, the list's energies can be several meV off.", "Spins are opposed in 2/3 of the Cu2–Cu2 pairs at 5.38 Å and in all of the Cu1–Cu1 pairs at 5.38 Å. The spins form alternating (1 1 −1) layers, 4.6 Å apart.", "This is the lowest state found from 38 collinear starts. The list's distances and energies, per Cu, are from rougher runs with fewer k-points, on the structure relaxed from parallel spins. With the two compared states relaxed and with the full k-points, this state lies 31 meV per Cu below parallel spins. The list leaves out further states, from −25 up.", "Without a U, the gap in r²SCAN of a compound with moments on an open d shell can be several times too narrow."]}}